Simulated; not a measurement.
{"formula": "MgSeF6", "space_group": "P2_1/c", "property": "electronic permittivity and Born charges", "method": {"name": "HSE06 perturbation theory, with the ions held, on the structure from r²SCAN", "program": "dft", "known_error": "In our tests of HSE06 on 19 crystals without moments, the electronic permittivity was typically 2% from the measured one, and at worst 35% too low."}, "notes": ["The indices and the reflectance, at normal incidence, hold well below the gap and above the vibrations, and the polarisability is by Clausius and Mossotti's relation. A single permittivity is a mean over directions, and the single index and the reflectance follow from the mean electronic permittivity. The principal indices are listed lowest first, and the birefringence is their spread.", "Tensors have x along a and y in the plane of a and b, and a Born tensor is that of the atom at its site's listed position, with a row for each direction of the field. An element's sites are numbered in the structure's order.", "The structure's stability wasn't tested in HSE06.", "The remaining notes are on the crystal's structure and ground state.", "The gap of a halide in r²SCAN is typically 25 to 35% too narrow, by our tests."], "structure": {"cell": {"a": 5.186, "b": 5.427, "c": 9.134, "beta": 124.51}, "sites": [["Mg", "2a", 0, 0, 0], ["Se", "2d", 0.5, 0, 0.5], ["F", "4e", 0.1425, 0.1945, 0.4463], ["F", "4e", 0.2575, 0.7012, 0.4465], ["F", "4e", 0.3622, 0.0225, 0.2536]], "relaxed_in": "r²SCAN", "starting_structure": "a calculated one from the Alexandria database"}, "values": {"electronic_permittivity": 2.39, "refractive_index": 1.55, "principal_refractive_indices": [1.543, 1.546, 1.547], "birefringence": 0.004, "reflectance_below_the_gap": 0.046, "electronic_polarisability_Å3_per_formula_unit": 8.0, "electronic_permittivity_tensor": [[2.38, 0, 0], [0, 2.39, 0], [0, 0, 2.39]], "born_charges_e": [{"site": "Mg", "mean": 2.56, "tensor": [[2.49, 0.29, -0.4], [-0.32, 2.63, 0.02], [0.4, 0.11, 2.56]]}, {"site": "Se", "mean": 4.79, "tensor": [[4.8, 0.14, 0.14], [-0.18, 4.8, -0.02], [-0.15, 0.04, 4.78]]}, {"site": "F1", "mean": -1.23, "tensor": [[-1.82, 1.08, -0.21], [1.01, -1.33, 0.17], [-0.28, 0.17, -0.53]]}, {"site": "F2", "mean": -1.22, "tensor": [[-1.22, -1.0, -0.12], [-1.04, -1.91, -0.24], [-0.2, -0.28, -0.54]]}, {"site": "F3", "mean": -1.23, "tensor": [[-0.6, -0.07, 0.46], [0, -0.48, 0.1], [0.35, 0.07, -2.6]]}]}, "ground_state": {"method": "r²SCAN", "program": "dft", "energy_above_hull_meV_per_atom": 129, "magnetic_order": "none"}, "run_times": {"this_property": ["HSE06 single point (16 atoms, 12 k-points): 10 s on 16 vCPUs (Intel Xeon).", "HSE06 DFPT permittivity and Born charges with their ground state (16 atoms, 12 k-points, further k-points of its own for the field's response): 61 s on 16 vCPUs (Intel Xeon).", "Together these used 19 vCPU-minutes."]}}